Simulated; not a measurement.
{"formula": "FeCoRh4Ga2", "space_group": "P4/mmm", "property": "orbital make-up of the electronic states", "method": {"name": "r²SCAN, with Löwdin's projections of the states", "program": "our DFT code", "known_error": "In our tests on 61 crystals, our DFT code and VASP agreed within 0.05 eV on a centre and 1 point on a share nine times in ten, but another choice of orbitals often changes a share by 10 to 60% of itself, and typically moves a centre by 0.1 eV, or by 0.3 for an early metal's d and 0.7 for a metal's p."}, "notes": ["Our DFT code projects the states on free atoms' orbitals, made orthogonal by Löwdin's method, and our own script averages over energy, so counts and shares are approximate.", "A shell's centre is the mean energy of the middle 80% of its filled states, over all its element's atoms, and its marks are the means around their 10% and 90% points. Its count includes its share of the bonds, so a formally empty shell has one too.", "Energies are from the Fermi level, and states are counted down to −12 eV, or −17 for Ga 4s and Ga 4p. A shell may have gaps between its marks, so its centre is a mean and needn't be a level. Weight in a distant band can pull a mark far out, and the centre too.", "Densities of states are of both spins, and are converged to about 5%, except beside narrow peaks and in dips. Those at the Fermi level are averaged over about 0.1 eV, so beside a steep edge they take in its tail.", "The rest of the states lies in shells that aren't named, such as most elements' outer s, or in no orbital, as between the atoms. Most metals' empty p shells aren't projected on, so their neighbours' counts and shares take in part of that weight.", "The remaining notes are on the crystal's structure and ground state.", "r²SCAN can give a metal moments that are too large, or that the real one lacks, and can choose the wrong order."], "values": {"filled_shells": {"Fe 3d": {"electrons_per_atom": 6.4, "centre_eV": -3.9, "lower_mark_eV": -5.5, "upper_mark_eV": -1.5}, "Co 3d": {"electrons_per_atom": 7.6, "centre_eV": -2.09, "lower_mark_eV": -4.3, "upper_mark_eV": -0.3}, "Rh 4d": {"electrons_per_atom": 8.4, "centre_eV": -2.8, "lower_mark_eV": -5.1, "upper_mark_eV": -1.0}, "Ga 4s": {"electrons_per_atom": 1.2, "centre_eV": -7.42, "lower_mark_eV": -9.0, "upper_mark_eV": -2.3}, "Ga 4p": {"electrons_per_atom": 2.3, "centre_eV": -4.03, "lower_mark_eV": -6.2, "upper_mark_eV": -1.2}}, "states_at_the_fermi_level_per_eV_per_atom": 0.18, "mean_states_per_eV_per_atom_in_ranges_from_the_fermi_level": {"−1.5 to 0 eV": 1.0, "−0.3 to 0 eV": 0.62, "0 to 0.3 eV": 0.092, "0 to 1.5 eV": 0.66}, "shares_at_the_fermi_level_percent": {"Co 3d": 45, "Rh 4d": 32, "Ga 4p": 9, "Fe 3d": 5, "Ga 4s": 2, "the rest": 7}, "states_at_the_fermi_level_per_eV_per_atom_of_its_element": {"Fe 3d": 0.073, "Co 3d": 0.63, "Rh 4d": 0.11, "Ga 4s": 0.014, "Ga 4p": 0.065}}, "structure": {"cell": {"a": 4.216, "c": 5.958}, "sites": [["Fe", "1a", 0, 0, 0], ["Co", "1d", 0.5, 0.5, 0.5], ["Rh", "4i", 0, 0.5, 0.2486], ["Ga", "1b", 0, 0, 0.5], ["Ga", "1c", 0.5, 0.5, 0]], "relaxed_in": "r²SCAN", "starting_structure": "a calculated one from the Open Quantum Materials Database"}, "ground_state": {"method": "r²SCAN", "program": "our DFT code", "energy_above_hull_meV_per_atom": 0, "magnetic_order": "ferromagnetic"}, "notes_on_the_results": {"notes": ["Within 1.5 eV of the Fermi level the density of states, per eV and atom and averaged over about 0.1 eV, is highest (1.66) at −1.30 eV. Within 1.5 eV of the Fermi level it is lowest (0.077) at +0.35 eV."]}, "run_times": {"this_property": ["Our DFT code, r²SCAN single point with density of states (8 atoms, 486 k-points, 2,816-point k-mesh for the density of states, spin-polarised): 31 s on 16 vCPUs (AMD EPYC)."]}}